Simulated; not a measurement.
{"formula": "Bi2InO5", "space_group": "Pnma", "property": "electric field gradients and quadrupole couplings", "method": {"name": "r²SCAN", "program": "dft", "known_error": "In our tests on 74 crystals, 83 quadrupole couplings of various elements lay typically 10% from the measured ones, and within 25% four times in five, though small ones can be far off."}, "notes": ["The gradients are for atoms at rest. Vzz is the tensor's principal value of largest size. A coupling is the size of eQVzz/h, for the isotope's tabulated quadrupole moment Q (Stone, IAEA, INDC(NDS)-0833, 2021, and for Bi arXiv:2503.19488). A site's number counts its element's sites in the structure's order. The gradients are calculated with harder PAW data than usual, which can change the gradients at elements other than Bi by about a tenth.", "Spin–orbit coupling is left out, which can move the gradients at and beside Bi and In. In our tests it moved some heavy elements' by next to nothing, and Bi's in Bi₂Se₃ by over half.", "At In, O1, O2, O3, O4 and O5, a coarser mesh of k-points may change the gradient by up to a quarter, or by 0.04 × 10²¹ V/m² where it is small."], "caution": "Some of these results are doubtful; see the notes after them.", "structure": {"cell": {"a": 7.889, "b": 3.734, "c": 16.138}, "sites": [["Bi", "4c", 0.1309, 0.25, 0.25], ["Bi", "4c", 0.1357, 0.25, 0.573], ["In", "4c", 0.123, 0.25, 0.9262], ["O", "4c", 0.3082, 0.25, 0.8269], ["O", "4c", 0.3741, 0.25, 0.4851], ["O", "4c", 0.3749, 0.25, 0.9983], ["O", "4c", 0.3814, 0.25, 0.1964], ["O", "4c", 0.4259, 0.25, 0.6652]], "relaxed_in": "r²SCAN", "starting_structure": "a calculated one from the Alexandria database"}, "values": {"sites": {"Bi1": {"Vzz_1e21_V_per_m2": -26.7, "asymmetry": 0.94, "Vzz_axis": "towards a neighbouring O", "isotope": "209Bi", "quadrupole_coupling_size_MHz": 273, "highest_NQR_line_MHz": 42.0}, "Bi2": {"Vzz_1e21_V_per_m2": 25.0, "asymmetry": 0.14, "Vzz_axis": "along a", "isotope": "209Bi", "quadrupole_coupling_size_MHz": 255, "highest_NQR_line_MHz": 42.5}, "In": {"Vzz_1e21_V_per_m2": 4.71, "asymmetry": 0.68, "isotope": "115In", "quadrupole_coupling_size_MHz": 87.9, "highest_NQR_line_MHz": 14.1}, "O1": {"Vzz_1e21_V_per_m2": -9.53, "asymmetry": 0.9, "isotope": "17O", "quadrupole_coupling_size_MHz": 5.9, "highest_NQR_line_MHz": 1.58}, "O2": {"Vzz_1e21_V_per_m2": -4.07, "asymmetry": 0.11, "isotope": "17O", "quadrupole_coupling_size_MHz": 2.52, "highest_NQR_line_MHz": 0.754}, "O3": {"Vzz_1e21_V_per_m2": -1.74, "asymmetry": 0.27, "isotope": "17O", "quadrupole_coupling_size_MHz": 1.08, "highest_NQR_line_MHz": 0.318}, "O4": {"Vzz_1e21_V_per_m2": 12.7, "asymmetry": 0.56, "isotope": "17O", "quadrupole_coupling_size_MHz": 7.84, "highest_NQR_line_MHz": 2.23}, "O5": {"Vzz_1e21_V_per_m2": -7.69, "asymmetry": 0.85, "isotope": "17O", "quadrupole_coupling_size_MHz": 4.76, "highest_NQR_line_MHz": 1.29}}}, "ground_state": {"method": "r²SCAN", "program": "dft", "energy_above_hull_meV_per_atom": 97, "magnetic_order": "none"}, "notes_on_the_results": {"notes": ["By Löwdin's projections, Bi1's p orbital along the axis of Vzz holds 0.55 electrons, and the two across it 0.54 each on average; Bi2's p orbital along the axis of Vzz holds 0.50 electrons, and the two across it 0.55 each on average. These counts move charge from anions to cations, so they compare only between sites with like neighbours, and to about 0.03 electron. In our tests an imbalance of under 0.2 electron followed the gradient poorly.", "Where the asymmetry is near 1, Vzz's sign and axis say little.", "The remaining notes are on the crystal's structure and ground state.", "The ground state's Fermi level lies about 1.1 eV below a gap of about 0.5 eV, with 4 holes between them for every 32 atoms.", "By the formula's charges, its Bi has a partly filled s shell, so in the real crystal those ions may split into two valences and open a gap. In our tests BaBiO₃, SrBiO₃ and BiO₂ were metals with one Bi site, but had gaps in lower forms with two."]}, "run_times": {"this_property": ["r²SCAN single point with electric field gradients, 2 runs (32 atoms, 800 eV cutoff): 29 s (108 k-points) and 89 s (220 k-points) on 16 vCPUs (AMD EPYC).", "r²SCAN single point (32 atoms, 200 k-points): 50 s on 16 vCPUs (AMD EPYC).", "Together these used 45 vCPU-minutes."]}}